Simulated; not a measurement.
{"formula": "LaMg11Pt", "space_group": "C2/m", "property": "orbital make-up of the electronic states", "method": {"name": "r²SCAN, with Löwdin's projections of the states", "program": "our DFT code", "known_error": "In our tests on 61 crystals, our DFT code and VASP agreed within 0.05 eV on a centre and 1 point on a share nine times in ten, but another choice of orbitals often changes a share by 10 to 60% of itself, and typically moves a centre by 0.1 eV, or by 0.3 for an early metal's d and 0.7 for a metal's p."}, "notes": ["Our DFT code projects the states on free atoms' orbitals, made orthogonal by Löwdin's method, and our own script averages over energy, so counts and shares are approximate.", "A shell's centre is the mean energy of the middle 80% of its filled states, over all its element's atoms, and its marks are the means around their 10% and 90% points. Its count includes its share of the bonds, so a formally empty shell has one too.", "Energies are from the Fermi level, and states are counted down to −12 eV, or −17 for La 5d. A shell may have gaps between its marks, so its centre is a mean and needn't be a level. Weight in a distant band can pull a mark far out, and the centre too.", "Densities of states are of both spins, and are converged to about 5%, except beside narrow peaks and in dips. Those at the Fermi level are averaged over about 0.1 eV, so beside a steep edge they take in its tail.", "The d shell of La is wide enough to take in part of the neighbours' states, so its weight in the filled states and at the Fermi level can be too high.", "The f shell of La is empty in the free atom, so its count is mixed in from other states, and its weight in the filled states and at the Fermi level depends much on the projection.", "These states are calculated without spin–orbit coupling, which would split Pt 5d."], "caution": "Some of these results are doubtful; see the notes after them.", "values": {"filled_shells": {"La 5d": {"electrons_per_atom": 3.2, "centre_eV": -1.22, "lower_mark_eV": -3.7, "upper_mark_eV": -0.2}, "La 4f": {"electrons_per_atom": 0.1, "centre_eV": -0.96, "lower_mark_eV": -3.1, "upper_mark_eV": -0.1}, "Pt 5d": {"electrons_per_atom": 9.5, "centre_eV": -3.22, "lower_mark_eV": -3.9, "upper_mark_eV": -2.0}}, "states_at_the_fermi_level_per_eV_per_atom": 0.49, "mean_states_per_eV_per_atom_in_ranges_from_the_fermi_level": {"−1.5 to 0 eV": 0.48, "−0.3 to 0 eV": 0.55, "0 to 0.3 eV": 0.39, "0 to 1.5 eV": 0.41}, "shares_at_the_fermi_level_percent": {"La 5d": 26, "Pt 5d": 3, "La 4f": 2, "the rest": 69}, "states_at_the_fermi_level_per_eV_per_atom_of_its_element": {"La 5d": 1.65, "La 4f": 0.1, "Pt 5d": 0.21}}, "structure": {"cell": {"a": 5.681, "b": 14.369, "c": 7.659, "beta": 110.41}, "sites": [["La", "2a", 0, 0, 0], ["Mg", "2c", 0, 0, 0.5], ["Mg", "4e", 0.25, 0.25, 0], ["Mg", "8j", 0.0972, 0.397, 0.224], ["Mg", "8j", 0.1935, 0.1681, 0.3626], ["Pt", "2d", 0, 0.5, 0.5]], "relaxed_in": "r²SCAN", "starting_structure": "a calculated one from the Alexandria database"}, "ground_state": {"method": "r²SCAN", "program": "our DFT code", "energy_above_hull_meV_per_atom": 25, "magnetic_order": "none"}, "notes_on_the_results": {"notes": ["Within 1.5 eV of the Fermi level the density of states, per eV and atom and averaged over about 0.1 eV, is highest (0.71) at the upper end of that range. Within 1.5 eV of the Fermi level it is lowest (0.33) at +0.80 eV.", "The rest of the states lies in shells that aren't named, such as most elements' outer s, or in no orbital, as between the atoms. At the Fermi level it is so large that the named shells are a poor description. Most metals' empty p shells aren't projected on, so their neighbours' counts and shares take in part of that weight."]}, "run_times": {"this_property": ["Our DFT code, r²SCAN single point with density of states (13 atoms, 245 k-points, 1,521-point k-mesh for the density of states): 46 s on 16 vCPUs (AMD EPYC)."]}}